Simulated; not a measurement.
{"material": "Cr on Ga₂AsP(001)", "family": "semiconductors under one contact", "design": {"semiconductor": "Ga2AsP", "face": "(001)", "contact": "Cr"}, "name": "Cr on Ga₂AsP(001)", "semiconductor": "Ga2AsP", "semiconductor_face": "(001)", "contact": "Cr", "contact_structure": "bcc", "contact_space_group": "Im-3m", "spin": "none, so any magnetic order is left out", "terminating_element": null, "segregated_element": null, "method": "Periodic cells of alternating semiconductor and contact, each with two interfaces and its own orientation of the contact, which takes the strain. The learned potential PET-MAD chose each cell's endings and arrangement. Our DFT code then relaxed all but the semiconductor's middle in r²SCAN (PAW, 480 eV). A barrier joins r²SCAN's Fermi level to the bulk's HSE06 band edges through the electrostatic potential in that middle, with spin–orbit coupling in the valence edge. It and the interface energy are means of the cell's two interfaces. The interface energy is against the bulk semiconductor and the strained contact, whose strain energy is the learned potential's, at the chemical potentials given, which are in the middle of any range that is left free, and against the pure element for any added atoms. That with no reservoir has each cell at the potentials that favour it least, of those that the two crystals allow with the difference between the two mixed elements held as given. A relaxation has settled once its forces are under 0.12 eV/Å and the next step promises under 0.03 eV, or once they are under 0.35 eV/Å and two steps have gained under 0.03 eV.", "check_against_measurements": {"summary": "The calculated electron barriers were compared with 84 published values, for cleanly laid metals and a few silicides on 16 semiconductors, and their difference between two semiconductors under one contact was 0.42 eV off (root mean square), or 0.38 eV without two partly finished cases. Diamond, SiC, GaN and ZnO were then set aside, as their barriers had been 0.6 to 1.2 eV off in separate checks of changing the contact, and on the other eleven it was 0.30 eV off, against 0.58 eV for predicting none, with barriers that were 0.16 eV too low on average, and nearly 0.4 eV on ZnS, ZnTe and CdTe. The difference between two contacts on one III–V crystal was worse than predicting none, and so was that between two nitrides or other such compounds on Si or Ge. On Ge, counting a later comparison, six of the seven contacts that were calculated under 0.35 eV measure 0.49 to 0.60. The ordered alloys, InAs, GaSb, AlSb, AlP, BP, BAs, BeTe, CdSe, the polar faces of CdS, compound contacts on any of these but Si and Ge, hole barriers, interface energies and the effect of changing the face are unchecked.", "properties": {"electron barrier": {"bar": "missed, with an error in a change of 0.42 eV, against a bar of 0.40 and 1.50 for predicting no change, once two partly finished cases are counted", "least_change_taken_as_resolved": "0.45 eV"}}, "failed": {"a barrier's change between two contacts on one III–V crystal": "an error in a change of 0.22 eV, against a bar of 0.40 and 0.17 for predicting no change", "a barrier's change between two nitrides or other such compounds on Si or Ge": "an error in a change of 0.36 eV, against a bar of 0.40 and 0.26 for predicting no change"}}, "notes": ["arsenic's chemical potential is against its layers as r²SCAN relaxed them, which lie much further apart than in grey arsenic", "every interface is clean and at 0 K; the search lets the outer 3 to 4 Å of each crystal mix, which for a reactive metal can take up most or all of the contact, as that may be only 11 Å thick", "the search is short and can miss the lowest arrangement, and the barriers have no image lowering or band bending", "the k-mesh is shifted to leave out the zone's centre, so states at a band's very edge aren't sampled; a negative barrier means that the Fermi level lies in the band, and its size is rough", "VASP supplied the band edges' small steps from the k-mesh to the true extrema, and the spin–orbit shift", "the two mixed elements' chemical potentials differ as the energies of formation of GaAs and GaP do, or as nearly as the contact allows", "Ga₂AsP is an ordered crystal, which stands for the alloy with equal parts"], "caution": "Some of these results are doubtful; see the notes after them.", "electron_barrier_eV": 1.12, "hole_barrier_eV": 0.69, "hse06_band_gap_eV": 1.81, "interface_energy_J_per_m2": 1.45, "interface_energy_with_no_reservoir_J_per_m2": 1.58, "values_are": "means over the cells", "cells_without_a_result": 0, "barrier_standard_error_eV": 0.09, "barrier_standard_error_is": "from these cells' scatter", "chemical_potentials_against_the_elements_eV": {"Ga": -0.44, "As": -0.44, "P": -0.59, "Cr": 0.0}, "cells": [{"contact_face": "(100)", "contact_strains_percent": [-1.8, -1.8], "area_angstrom2": 61.8, "formula": "As16Cr74Ga34P20", "electron_barrier_eV": 0.89, "hole_barrier_eV": 0.92, "interface_energy_J_per_m2": 1.41, "rough_electron_barriers_at_the_semiconductors_upper_and_lower_faces_from_the_field_in_its_middle_eV": [0.94, 0.83], "depth_of_the_deepest_atom_whose_bonding_differs_from_the_bulks_angstrom": 4.2, "k_mesh": [4, 4, 1], "largest_force_eV_per_angstrom": 0.08, "relaxation_settled": true, "thickest_mixed_layer_angstrom": 0.2, "contact_atoms": 74, "contact_atoms_over_3.6_angstrom_from_the_semiconductors": 46, "structure_from_the_learned_potential": {"lattice_angstrom": [[7.861, 0.0, 0.0], [0.0, 7.861, 0.0], [0.118, -3.922, 36.85]], "species": ["Cr", "Cr", "Cr", "Cr", "Cr", "Cr", "Cr", "Cr", "Cr", "Cr", "Cr", "Cr", "Cr", "Cr", "Cr", "Cr", "Cr", "Cr", "Cr", "Cr", "Cr", "Cr", "Cr", "Cr", "P", "P", "P", "P", "Ga", "Ga", "Ga", "Ga", "As", "As", "As", "As", "Ga", "Ga", "Ga", "Ga", "P", "P", "P", "P", "Ga", "Ga", "Ga", "Ga", "As", "As", "As", "As", "Ga", "Ga", "Ga", "Ga", "P", "P", "P", "P", "Ga", "Ga", "Ga", "Ga", "As", "As", "As", "As", "Ga", "Ga", "Ga", "Ga", "P", "P", "P", "P", "Ga", "Ga", "Ga", "Ga", "As", "As", "As", "As", "Ga", "Ga", "Ga", "Ga", "Ga", "Ga", "P", "P", "Cr", "Cr", "P", "P", "Cr", "Cr", "Cr", "Cr", "Cr", "Cr", "Cr", "Cr", "Cr", "Cr", "Cr", "Cr", "Cr", "Cr", "Cr", "Cr", "Cr", "Cr", "Cr", "Cr", "Cr", "Cr", "Cr", "Cr", "Cr", "Cr", "Cr", "Cr", "Cr", "Cr", "Cr", "Cr", "Cr", "Cr", "Cr", "Cr", "Cr", "Cr", "Cr", "Cr", "Cr", "Cr", "Cr", "Cr", "Cr", "Cr", "Cr", "Cr"], "cartesian_positions_angstrom": [[1.969, 1.954, -16.741], [5.9, 1.954, -16.742], [1.969, 5.885, -16.741], [5.9, 5.885, -16.742], [0.004, 3.919, -16.74], [3.935, 3.919, -16.737], [3.935, -0.012, -16.737], [0.004, -0.012, -16.74], [5.9, 3.918, -15.316], [1.969, -0.012, -15.315], [1.969, 3.918, -15.315], [5.9, -0.012, -15.316], [3.934, 5.884, -15.25], [0.003, 1.953, -15.25], [0.004, 5.884, -15.25], [3.934, 1.953, -15.25], [1.966, 5.881, -13.955], [5.898, 5.881, -13.955], [5.898, 1.95, -13.955], [1.968, 1.95, -13.955], [3.931, 3.919, -13.888], [0.0, -0.012, -13.889], [0.0, 3.918, -13.889], [3.931, 7.848, -13.888], [5.896, 3.914, -12.709], [1.965, -0.017, -12.709], [5.896, -0.017, -12.709], [1.965, 3.914, -12.709], [0.001, 3.931, -11.182], [3.932, 7.861, -11.182], [0.0, 7.862, -11.182], [3.931, 3.931, -11.182], [-0.001, 1.965, -9.752], [3.93, 5.896, -9.751], [3.93, 1.965, -9.752], [-0.001, 5.896, -9.751], [5.894, 1.964, -8.305], [1.964, 1.964, -8.305], [1.964, 5.895, -8.305], [5.894, 5.895, -8.305], [5.895, -0.002, -6.966], [5.895, 3.929, -6.966], [1.965, 7.86, -6.966], [1.965, 3.928, -6.966], [0.0, 0.0, -5.61], [7.861, 3.931, -5.61], [3.93, 7.862, -5.61], [3.93, 3.931, -5.61], [0.0, 1.965, -4.171], [0.0, 5.896, -4.171], [3.93, 1.965, -4.171], [3.93, 5.896, -4.171], [5.896, 1.965, -2.731], [5.896, 5.896, -2.731], [1.965, 1.965, -2.731], [1.965, 5.896, -2.731], [5.896, 0.0, -1.39], [5.896, 3.931, -1.39], [1.965, 7.862, -1.39], [1.965, 3.931, -1.39], [0.0, 0.0, -0.048], [7.861, 3.931, -0.048], [3.93, 7.862, -0.048], [3.93, 3.931, -0.048], [0.0, 1.965, 1.39], [0.0, 5.896, 1.39], [3.93, 1.965, 1.39], [3.93, 5.896, 1.39], [5.896, 1.965, 2.83], [5.896, 5.896, 2.83], [1.965, 1.965, 2.83], [1.965, 5.896, 2.83], [5.896, 0.0, 4.172], [5.896, 3.931, 4.172], [1.965, 7.862, 4.172], [1.965, 3.931, 4.172], [0.0, 0.0, 5.513], [7.861, 3.931, 5.513], [3.93, 7.862, 5.513], [3.93, 3.931, 5.513], [0.011, 1.964, 6.959], [0.012, 5.895, 6.959], [3.893, 1.966, 6.979], [3.894, 5.897, 6.979], [5.895, 1.961, 8.316], [5.896, 5.892, 8.317], [1.918, 1.949, 8.491], [1.919, 5.88, 8.491], [5.835, 3.93, 9.873], [5.835, 0.001, 9.873], [2.286, -0.004, 10.074], [2.286, 3.928, 10.074], [3.948, 1.964, 10.178], [3.952, 5.894, 10.18], [0.076, 1.964, 10.449], [0.076, 5.895, 10.449], [0.241, 3.929, 11.491], [0.241, -0.001, 11.491], [5.951, 5.896, 11.563], [2.136, 1.963, 11.597], [2.136, 5.894, 11.598], [5.952, 1.965, 11.565], [4.033, 3.929, 11.611], [4.033, -0.001, 11.612], [6.014, -0.001, 12.935], [6.014, 3.929, 12.935], [0.119, 5.894, 12.99], [0.119, 1.964, 12.99], [2.091, 3.929, 13.01], [2.091, -0.002, 13.01], [4.055, 1.964, 13.017], [4.055, 5.894, 13.017], [0.12, -0.002, 14.388], [0.12, 3.928, 14.388], [6.028, 5.893, 14.406], [6.027, 1.963, 14.407], [2.087, 1.963, 14.43], [2.087, 5.893, 14.43], [4.065, -0.003, 14.425], [4.065, 3.928, 14.425], [4.057, 1.962, 15.858], [2.086, -0.003, 15.844], [4.057, 5.893, 15.858], [2.086, 3.928, 15.844], [0.122, 1.962, 15.837], [6.024, -0.003, 15.82], [0.122, 5.893, 15.837], [6.024, 3.928, 15.82], [4.055, 3.928, 17.268], [2.088, 1.963, 17.268], [4.055, -0.003, 17.268], [2.088, 5.893, 17.268], [0.123, 3.928, 17.257], [6.02, 1.963, 17.262], [0.123, -0.003, 17.257], [6.02, 5.893, 17.261], [4.054, 5.894, 18.71], [2.088, 3.928, 18.697], [4.054, 1.963, 18.71], [2.088, -0.003, 18.697], [0.122, 5.894, 18.706], [6.019, 3.928, 18.691], [0.122, 1.963, 18.706], [6.019, -0.003, 18.691]]}, "structure_relaxed_in_r2scan": {"lattice_angstrom": [[7.861, 0.0, 0.0], [0.0, 7.861, 0.0], [0.167, -3.923, 36.877]], "species": ["Cr", "Cr", "Cr", "Cr", "Cr", "Cr", "Cr", "Cr", "Cr", "Cr", "Cr", "Cr", "Cr", "Cr", "Cr", "Cr", "Cr", "Cr", "Cr", "Cr", "Cr", "Cr", "Cr", "Cr", "P", "P", "P", "P", "Ga", "Ga", "Ga", "Ga", "As", "As", "As", "As", "Ga", "Ga", "Ga", "Ga", "P", "P", "P", "P", "Ga", "Ga", "Ga", "Ga", "As", "As", "As", "As", "Ga", "Ga", "Ga", "Ga", "P", "P", "P", "P", "Ga", "Ga", "Ga", "Ga", "As", "As", "As", "As", "Ga", "Ga", "Ga", "Ga", "P", "P", "P", "P", "Ga", "Ga", "Ga", "Ga", "As", "As", "As", "As", "Ga", "Ga", "Ga", "Ga", "Ga", "Ga", "P", "P", "Cr", "Cr", "P", "P", "Cr", "Cr", "Cr", "Cr", "Cr", "Cr", "Cr", "Cr", "Cr", "Cr", "Cr", "Cr", "Cr", "Cr", "Cr", "Cr", "Cr", "Cr", "Cr", "Cr", "Cr", "Cr", "Cr", "Cr", "Cr", "Cr", "Cr", "Cr", "Cr", "Cr", "Cr", "Cr", "Cr", "Cr", "Cr", "Cr", "Cr", "Cr", "Cr", "Cr", "Cr", "Cr", "Cr", "Cr", "Cr", "Cr", "Cr", "Cr"], "cartesian_positions_angstrom": [[1.965, 1.953, -16.709], [5.9, 1.953, -16.712], [1.966, 5.883, -16.709], [5.9, 5.883, -16.712], [0.001, 3.918, -16.702], [3.932, 3.918, -16.706], [3.932, -0.013, -16.706], [0.001, -0.013, -16.702], [5.897, 3.918, -15.277], [1.964, -0.013, -15.276], [1.964, 3.918, -15.276], [5.897, -0.013, -15.277], [3.932, 5.883, -15.231], [0.0, 1.953, -15.236], [0.0, 5.883, -15.236], [3.932, 1.953, -15.231], [1.969, 5.884, -13.903], [5.904, 5.884, -13.905], [5.904, 1.953, -13.905], [1.969, 1.953, -13.903], [3.934, 3.919, -13.88], [0.003, -0.012, -13.876], [0.003, 3.919, -13.876], [3.934, 7.85, -13.88], [5.897, 3.917, -12.686], [1.969, -0.014, -12.685], [5.897, -0.014, -12.686], [1.969, 3.917, -12.685], [0.002, 3.931, -11.201], [3.934, 7.861, -11.201], [0.002, 7.862, -11.201], [3.934, 3.931, -11.201], [0.001, 1.965, -9.761], [3.931, 5.896, -9.761], [3.931, 1.965, -9.761], [0.001, 5.896, -9.761], [5.896, 1.964, -8.307], [1.966, 1.964, -8.308], [1.966, 5.895, -8.308], [5.896, 5.895, -8.307], [5.896, -0.001, -6.96], [5.896, 3.93, -6.96], [1.966, 7.861, -6.96], [1.966, 3.93, -6.96], [0.0, 0.0, -5.61], [7.861, 3.931, -5.61], [3.93, 7.862, -5.61], [3.93, 3.931, -5.61], [0.0, 1.965, -4.171], [0.0, 5.896, -4.171], [3.93, 1.965, -4.171], [3.93, 5.896, -4.171], [5.896, 1.965, -2.731], [5.896, 5.896, -2.731], [1.965, 1.965, -2.731], [1.965, 5.896, -2.731], [5.896, 0.0, -1.39], [5.896, 3.931, -1.39], [1.965, 7.862, -1.39], [1.965, 3.931, -1.39], [0.0, 0.0, -0.048], [7.861, 3.931, -0.048], [3.93, 7.862, -0.048], [3.93, 3.931, -0.048], [0.0, 1.965, 1.39], [0.0, 5.896, 1.39], [3.93, 1.965, 1.39], [3.93, 5.896, 1.39], [5.896, 1.965, 2.83], [5.896, 5.896, 2.83], [1.965, 1.965, 2.83], [1.965, 5.896, 2.83], [5.896, 0.0, 4.172], [5.896, 3.931, 4.172], [1.965, 7.862, 4.172], [1.965, 3.931, 4.172], [0.0, 0.0, 5.513], [7.861, 3.931, 5.513], [3.93, 7.862, 5.513], [3.93, 3.931, 5.513], [-0.014, 1.965, 6.918], [-0.015, 5.896, 6.918], [3.822, 1.965, 6.964], [3.821, 5.896, 6.963], [5.854, 1.961, 8.302], [5.853, 5.892, 8.302], [1.837, 1.964, 8.536], [1.837, 5.894, 8.536], [5.821, 3.926, 9.893], [5.821, -0.004, 9.893], [2.33, -0.004, 10.226], [2.33, 3.927, 10.226], [3.95, 1.961, 10.277], [3.953, 5.892, 10.278], [0.19, 1.96, 10.449], [0.19, 5.891, 10.45], [0.286, 3.926, 11.588], [0.286, -0.005, 11.588], [6.068, 5.892, 11.665], [2.177, 1.961, 11.746], [2.177, 5.892, 11.745], [6.068, 1.961, 11.665], [4.114, 3.926, 11.678], [4.114, -0.005, 11.678], [6.073, -0.005, 13.029], [6.073, 3.926, 13.029], [0.162, 5.891, 13.06], [0.162, 1.96, 13.06], [2.153, 3.926, 13.083], [2.153, -0.005, 13.083], [4.119, 1.961, 13.125], [4.119, 5.891, 13.125], [0.171, -0.005, 14.475], [0.171, 3.926, 14.475], [6.082, 5.891, 14.487], [6.082, 1.961, 14.487], [2.144, 1.961, 14.52], [2.144, 5.891, 14.52], [4.121, -0.005, 14.49], [4.121, 3.926, 14.49], [4.105, 1.96, 15.94], [2.137, -0.005, 15.914], [4.105, 5.891, 15.94], [2.137, 3.926, 15.914], [0.169, 1.96, 15.9], [6.07, -0.005, 15.896], [0.169, 5.891, 15.9], [6.07, 3.926, 15.896], [4.104, 3.926, 17.326], [2.136, 1.961, 17.338], [4.104, -0.005, 17.326], [2.136, 5.891, 17.338], [0.171, 3.926, 17.328], [6.069, 1.961, 17.329], [0.171, -0.005, 17.328], [6.069, 5.891, 17.329], [4.097, 5.891, 18.788], [2.13, 3.926, 18.77], [4.097, 1.961, 18.788], [2.13, -0.005, 18.77], [0.166, 5.891, 18.774], [6.063, 3.926, 18.767], [0.166, 1.961, 18.774], [6.063, -0.005, 18.767]]}}, {"contact_face": "(110)", "contact_strains_percent": [4.2, -1.8], "area_angstrom2": 92.7, "formula": "As24Cr111Ga51P30", "electron_barrier_eV": 1.31, "hole_barrier_eV": 0.49, "interface_energy_J_per_m2": 1.45, "rough_electron_barriers_at_the_semiconductors_upper_and_lower_faces_from_the_field_in_its_middle_eV": [1.43, 1.2], "depth_of_the_deepest_atom_whose_bonding_differs_from_the_bulks_angstrom": 4.2, "k_mesh": [4, 2, 1], "largest_force_eV_per_angstrom": 0.114, "relaxation_settled": true, "thickest_mixed_layer_angstrom": 0.4, "contact_atoms": 111, "contact_atoms_over_3.6_angstrom_from_the_semiconductors": 68, "structure_from_the_learned_potential": {"lattice_angstrom": [[0.0, 7.861, 0.0], [-11.791, 0.0, 0.0], [3.69, 1.91, 37.925]], "species": ["Cr", "Cr", "Cr", "Cr", "Cr", "Cr", "Cr", "Cr", "Cr", "Cr", "Cr", "Cr", "Cr", "Cr", "Cr", "Cr", "P", "P", "Cr", "Cr", "P", "Cr", "Cr", "Cr", "Cr", "Cr", "Cr", "Cr", "Cr", "Cr", "Cr", "Cr", "P", "P", "P", "Ga", "Ga", "Ga", "Ga", "Ga", "Ga", "As", "As", "As", "As", "As", "As", "Ga", "Ga", "Ga", "Ga", "Ga", "Ga", "P", "P", "P", "P", "P", "P", "Ga", "Ga", "Ga", "Ga", "Ga", "Ga", "As", "As", "As", "As", "As", "As", "Ga", "Ga", "Ga", "Ga", "Ga", "Ga", "P", "P", "P", "P", "P", "P", "Ga", "Ga", "Ga", "Ga", "Ga", "Ga", "As", "As", "As", "As", "As", "As", "Ga", "Ga", "Ga", "Ga", "Ga", "Ga", "P", "P", "P", "P", "P", "P", "Ga", "Ga", "Ga", "Ga", "Ga", "Ga", "As", "As", "As", "As", "As", "As", "Ga", "Ga", "Ga", "Ga", "Ga", "Ga", "Ga", "Ga", "Ga", "Cr", "Cr", "P", "P", "P", "P", "P", "P", "Cr", "Cr", "Cr", "Cr", "Cr", "Cr", "Cr", "Cr", "Cr", "Cr", "Cr", "Cr", "Cr", "Cr", "Cr", "Cr", "Cr", "Cr", "Cr", "Cr", "Cr", "Cr", "Cr", "Cr", "Cr", "Cr", "Cr", "Cr", "Cr", "Cr", "Cr", "Cr", "Cr", "Cr", "Cr", "Cr", "Cr", "Cr", "Cr", "Cr", "Cr", "Cr", "Cr", "Cr", "Cr", "Cr", "Cr", "Cr", "Cr", "Cr", "Cr", "Cr", "Cr", "Cr", "Cr", "Cr", "Cr", "Cr", "Cr", "Cr", "Cr", "Cr", "Cr", "Cr", "Cr", "Cr", "Cr", "Cr", "Cr", "Cr", "Cr", "Cr", "Cr", "Cr", "Cr", "Cr", "Cr", "Cr", "Cr", "Cr"], "cartesian_positions_angstrom": [[-5.982, 3.928, -15.603], [-7.391, 1.958, -15.603], [-7.392, 5.901, -15.604], [-8.875, -0.002, -15.588], [-5.947, -0.002, -15.587], [-8.884, 3.929, -15.559], [-4.484, 1.986, -15.497], [-10.363, 5.901, -15.476], [-10.363, 1.956, -15.476], [-4.484, 5.872, -15.496], [-2.982, 3.928, -15.376], [-2.991, -0.003, -15.377], [-11.836, 3.929, -15.349], [-1.525, 1.968, -15.262], [-11.863, -0.002, -15.349], [-1.524, 5.886, -15.264], [-8.779, 1.997, -13.668], [-8.78, 5.86, -13.668], [-7.501, -0.001, -13.663], [-7.379, 3.931, -13.625], [-4.986, 3.932, -13.388], [-4.584, -0.001, -13.608], [-6.192, 5.928, -13.553], [-3.507, 5.758, -13.496], [-3.51, 2.104, -13.499], [-1.303, 3.928, -13.365], [-6.191, 1.933, -13.553], [-11.296, 5.927, -13.403], [-10.129, 3.928, -13.427], [-11.295, 1.938, -13.402], [-1.661, -0.005, -13.359], [-10.118, -0.002, -13.405], [-1.535, 5.893, -12.373], [-1.537, 1.962, -12.38], [-6.096, 0.008, -11.911], [-11.39, -0.01, -11.249], [-11.278, 3.921, -11.211], [-8.346, 3.928, -11.258], [-3.687, 7.858, -11.254], [-3.329, 3.931, -11.336], [-8.484, -0.004, -11.148], [-3.857, 5.857, -9.809], [-7.998, 5.864, -9.765], [-11.722, 1.956, -9.716], [-11.723, 5.888, -9.714], [-7.997, 1.993, -9.767], [-3.856, 2.002, -9.811], [-5.925, 5.88, -8.416], [-1.933, 5.888, -8.303], [-5.926, 1.977, -8.418], [-9.828, 5.888, -8.207], [-1.932, 1.97, -8.304], [-9.826, 1.969, -8.209], [-9.826, 7.86, -6.906], [-9.835, 3.927, -6.897], [-5.892, 7.86, -7.032], [-5.901, 3.929, -7.009], [-1.962, 7.86, -6.962], [-1.957, 3.928, -6.951], [-7.861, 7.862, -5.61], [-7.861, 3.931, -5.61], [-3.93, 7.862, -5.61], [-3.93, 3.931, -5.61], [0.0, 0.0, -5.61], [0.0, 3.931, -5.61], [-7.861, 1.965, -4.171], [-7.861, 5.896, -4.171], [-3.93, 1.965, -4.171], [-3.93, 5.896, -4.171], [-11.791, 1.965, -4.171], [-11.791, 5.896, -4.171], [-9.826, 1.965, -2.731], [-9.826, 5.896, -2.731], [-5.896, 1.965, -2.731], [-5.896, 5.896, -2.731], [-1.965, 1.965, -2.731], [-1.965, 5.896, -2.731], [-9.826, 7.862, -1.39], [-9.826, 3.931, -1.39], [-5.896, 7.862, -1.39], [-5.896, 3.931, -1.39], [-1.965, 7.862, -1.39], [-1.965, 3.931, -1.39], [-7.861, 7.862, -0.048], [-7.861, 3.931, -0.048], [-3.93, 7.862, -0.048], [-3.93, 3.931, -0.048], [0.0, 0.0, -0.048], [0.0, 3.931, -0.048], [-7.861, 1.965, 1.39], [-7.861, 5.896, 1.39], [-3.93, 1.965, 1.39], [-3.93, 5.896, 1.39], [-11.791, 1.965, 1.39], [-11.791, 5.896, 1.39], [-9.826, 1.965, 2.83], [-9.826, 5.896, 2.83], [-5.896, 1.965, 2.83], [-5.896, 5.896, 2.83], [-1.965, 1.965, 2.83], [-1.965, 5.896, 2.83], [-9.826, 7.862, 4.172], [-9.826, 3.931, 4.172], [-5.896, 7.862, 4.172], [-5.896, 3.931, 4.172], [-1.965, 7.862, 4.172], [-1.965, 3.931, 4.172], [-7.861, 7.862, 5.513], [-7.861, 3.931, 5.513], [-3.93, 7.862, 5.513], [-3.93, 3.931, 5.513], [0.0, 0.0, 5.513], [0.0, 3.931, 5.513], [-7.914, 1.978, 6.986], [-7.869, 5.881, 6.961], [-3.92, 2.016, 6.981], [-3.917, 5.835, 6.994], [-11.788, 1.972, 6.975], [-11.805, 5.896, 6.964], [-1.935, 2.593, 8.313], [-9.902, 2.716, 8.386], [-9.869, 5.345, 8.369], [-1.931, 5.245, 8.322], [-5.932, 2.579, 8.238], [-5.921, 5.229, 8.247], [-9.511, 7.71, 9.922], [-5.22, 1.607, 10.419], [-5.216, 6.156, 10.437], [-6.6, 3.873, 10.478], [-0.895, 3.884, 10.498], [-2.378, 1.946, 10.659], [-8.039, 2.053, 10.736], [0.761, 2.111, 10.63], [-8.028, 5.67, 10.75], [-2.384, 5.823, 10.669], [0.718, 5.637, 10.668], [0.692, 7.805, 12.178], [-8.074, 7.8, 12.266], [-2.224, 7.808, 12.237], [-5.238, 3.873, 12.326], [-8.155, 3.868, 12.391], [-2.303, 3.878, 12.256], [-11.087, 3.869, 12.329], [-9.604, 5.828, 12.422], [-5.196, 7.812, 12.442], [-0.791, 1.836, 12.356], [-9.603, 1.925, 12.425], [-6.621, 1.873, 12.523], [-6.618, 5.871, 12.533], [-0.808, 5.917, 12.38], [-3.772, 1.902, 12.469], [-3.771, 5.846, 12.48], [-9.61, 7.803, 14.342], [-0.774, 3.872, 14.309], [-6.683, 3.871, 14.414], [-0.768, 7.809, 14.331], [-8.135, 1.894, 14.415], [-9.622, 3.874, 14.404], [-6.68, 7.804, 14.435], [-8.135, 5.85, 14.416], [-2.256, 1.912, 14.334], [0.703, 1.889, 14.36], [-5.189, 1.924, 14.416], [0.702, 5.857, 14.361], [-5.19, 5.825, 14.415], [-3.719, 7.806, 14.39], [-2.26, 5.837, 14.342], [-3.725, 3.872, 14.403], [-3.72, 5.843, 16.389], [-3.721, 1.905, 16.39], [-5.202, 7.805, 16.408], [-6.68, 5.836, 16.43], [-5.196, 3.874, 16.411], [-6.679, 1.912, 16.428], [-8.155, 7.804, 16.434], [-9.625, 5.849, 16.423], [-8.163, 3.873, 16.435], [-9.625, 1.899, 16.423], [-11.091, 7.804, 16.398], [-0.768, 5.838, 16.37], [-11.09, 3.874, 16.393], [-0.768, 1.91, 16.37], [-2.24, 7.806, 16.359], [-2.248, 3.874, 16.362], [-5.206, 5.84, 18.401], [-5.204, 1.908, 18.402], [-6.682, 7.805, 18.44], [-8.153, 5.84, 18.471], [-6.681, 3.873, 18.441], [-8.151, 1.908, 18.472], [-9.624, 7.804, 18.476], [-11.094, 5.839, 18.44], [-9.624, 3.874, 18.474], [-11.09, 1.908, 18.438], [-0.768, 7.804, 18.399], [-2.246, 5.841, 18.375], [-0.769, 3.875, 18.4], [-2.244, 1.908, 18.372], [-3.725, 7.802, 18.387], [-3.725, 3.876, 18.383], [-6.68, 5.839, 20.444], [-6.686, 1.908, 20.444], [-8.159, 7.804, 20.522], [-9.633, 5.838, 20.557], [-8.159, 3.874, 20.523], [-9.625, 1.908, 20.556], [-11.082, 7.801, 20.489], [-0.775, 5.839, 20.424], [-11.083, 3.876, 20.488], [-0.769, 1.908, 20.422], [-2.254, 7.81, 20.365], [-3.726, 5.838, 20.372], [-2.255, 3.868, 20.363], [-3.73, 1.909, 20.357], [-5.206, 7.8, 20.382], [-5.207, 3.878, 20.382]]}, "structure_relaxed_in_r2scan": {"lattice_angstrom": [[0.0, 7.861, 0.0], [-11.791, 0.0, 0.0], [3.728, 1.918, 37.829]], "species": ["Cr", "Cr", "Cr", "Cr", "Cr", "Cr", "Cr", "Cr", "Cr", "Cr", "Cr", "Cr", "Cr", "Cr", "Cr", "Cr", "P", "P", "Cr", "Cr", "P", "Cr", "Cr", "Cr", "Cr", "Cr", "Cr", "Cr", "Cr", "Cr", "Cr", "Cr", "P", "P", "P", "Ga", "Ga", "Ga", "Ga", "Ga", "Ga", "As", "As", "As", "As", "As", "As", "Ga", "Ga", "Ga", "Ga", "Ga", "Ga", "P", "P", "P", "P", "P", "P", "Ga", "Ga", "Ga", "Ga", "Ga", "Ga", "As", "As", "As", "As", "As", "As", "Ga", "Ga", "Ga", "Ga", "Ga", "Ga", "P", "P", "P", "P", "P", "P", "Ga", "Ga", "Ga", "Ga", "Ga", "Ga", "As", "As", "As", "As", "As", "As", "Ga", "Ga", "Ga", "Ga", "Ga", "Ga", "P", "P", "P", "P", "P", "P", "Ga", "Ga", "Ga", "Ga", "Ga", "Ga", "As", "As", "As", "As", "As", "As", "Ga", "Ga", "Ga", "Ga", "Ga", "Ga", "Ga", "Ga", "Ga", "Cr", "Cr", "P", "P", "P", "P", "P", "P", "Cr", "Cr", "Cr", "Cr", "Cr", "Cr", "Cr", "Cr", "Cr", "Cr", "Cr", "Cr", "Cr", "Cr", "Cr", "Cr", "Cr", "Cr", "Cr", "Cr", "Cr", "Cr", "Cr", "Cr", "Cr", "Cr", "Cr", "Cr", "Cr", "Cr", "Cr", "Cr", "Cr", "Cr", "Cr", "Cr", "Cr", "Cr", "Cr", "Cr", "Cr", "Cr", "Cr", "Cr", "Cr", "Cr", "Cr", "Cr", "Cr", "Cr", "Cr", "Cr", "Cr", "Cr", "Cr", "Cr", "Cr", "Cr", "Cr", "Cr", "Cr", "Cr", "Cr", "Cr", "Cr", "Cr", "Cr", "Cr", "Cr", "Cr", "Cr", "Cr", "Cr", "Cr", "Cr", "Cr", "Cr", "Cr", "Cr", "Cr"], "cartesian_positions_angstrom": [[-6.043, 3.927, -15.606], [-7.424, 1.956, -15.587], [-7.426, 5.9, -15.593], [-8.919, -0.002, -15.567], [-5.989, -0.001, -15.578], [-8.936, 3.927, -15.534], [-4.535, 1.998, -15.47], [-10.411, 5.906, -15.45], [-10.409, 1.949, -15.453], [-4.537, 5.858, -15.465], [-3.037, 3.926, -15.347], [-3.042, -0.002, -15.374], [-11.876, 3.928, -15.339], [-1.568, 1.964, -15.244], [-11.917, -0.003, -15.341], [-1.567, 5.89, -15.241], [-8.792, 2.003, -13.672], [-8.792, 5.853, -13.672], [-7.533, -0.005, -13.644], [-7.395, 3.93, -13.604], [-4.959, 3.928, -13.526], [-4.612, -0.003, -13.583], [-6.19, 5.922, -13.552], [-3.498, 5.752, -13.501], [-3.499, 2.104, -13.498], [-1.304, 3.928, -13.287], [-6.195, 1.934, -13.552], [-11.308, 5.951, -13.41], [-10.142, 3.929, -13.43], [-11.309, 1.904, -13.415], [-1.727, -0.003, -13.307], [-10.062, -0.004, -13.374], [-1.531, 5.893, -12.372], [-1.53, 1.963, -12.375], [-6.097, -0.002, -11.896], [-11.351, -0.002, -11.232], [-11.187, 3.927, -11.174], [-8.308, 3.929, -11.284], [-3.673, 7.859, -11.242], [-3.404, 3.932, -11.342], [-8.482, -0.002, -11.134], [-3.861, 5.857, -9.803], [-7.974, 5.861, -9.768], [-11.716, 1.96, -9.709], [-11.716, 5.896, -9.71], [-7.975, 1.997, -9.768], [-3.862, 2.002, -9.806], [-5.921, 5.882, -8.396], [-1.93, 5.886, -8.3], [-5.921, 1.978, -8.397], [-9.814, 5.893, -8.207], [-1.931, 1.974, -8.3], [-9.814, 1.967, -8.206], [-9.822, 7.86, -6.904], [-9.831, 3.93, -6.9], [-5.889, 7.861, -7.026], [-5.9, 3.93, -7.004], [-1.962, 7.861, -6.965], [-1.954, 3.93, -6.953], [-7.861, 7.862, -5.61], [-7.861, 3.931, -5.61], [-3.93, 7.862, -5.61], [-3.93, 3.931, -5.61], [0.0, 0.0, -5.61], [0.0, 3.931, -5.61], [-7.861, 1.965, -4.171], [-7.861, 5.896, -4.171], [-3.93, 1.965, -4.171], [-3.93, 5.896, -4.171], [-11.791, 1.965, -4.171], [-11.791, 5.896, -4.171], [-9.826, 1.965, -2.731], [-9.826, 5.896, -2.731], [-5.896, 1.965, -2.731], [-5.896, 5.896, -2.731], [-1.965, 1.965, -2.731], [-1.965, 5.896, -2.731], [-9.826, 7.862, -1.39], [-9.826, 3.931, -1.39], [-5.896, 7.862, -1.39], [-5.896, 3.931, -1.39], [-1.965, 7.862, -1.39], [-1.965, 3.931, -1.39], [-7.861, 7.862, -0.048], [-7.861, 3.931, -0.048], [-3.93, 7.862, -0.048], [-3.93, 3.931, -0.048], [0.0, 0.0, -0.048], [0.0, 3.931, -0.048], [-7.861, 1.965, 1.39], [-7.861, 5.896, 1.39], [-3.93, 1.965, 1.39], [-3.93, 5.896, 1.39], [-11.791, 1.965, 1.39], [-11.791, 5.896, 1.39], [-9.826, 1.965, 2.83], [-9.826, 5.896, 2.83], [-5.896, 1.965, 2.83], [-5.896, 5.896, 2.83], [-1.965, 1.965, 2.83], [-1.965, 5.896, 2.83], [-9.826, 7.862, 4.172], [-9.826, 3.931, 4.172], [-5.896, 7.862, 4.172], [-5.896, 3.931, 4.172], [-1.965, 7.862, 4.172], [-1.965, 3.931, 4.172], [-7.861, 7.862, 5.513], [-7.861, 3.931, 5.513], [-3.93, 7.862, 5.513], [-3.93, 3.931, 5.513], [0.0, 0.0, 5.513], [0.0, 3.931, 5.513], [-7.875, 1.966, 6.988], [-7.838, 5.891, 6.966], [-3.897, 2.012, 7.001], [-3.892, 5.84, 7.009], [-11.765, 1.963, 6.978], [-11.773, 5.9, 6.973], [-1.905, 2.606, 8.33], [-9.839, 2.72, 8.362], [-9.81, 5.28, 8.357], [-1.898, 5.224, 8.334], [-5.901, 2.597, 8.281], [-5.894, 5.213, 8.283], [-9.56, 7.73, 9.942], [-5.239, 1.549, 10.447], [-5.232, 6.223, 10.452], [-6.629, 3.882, 10.532], [-0.888, 3.898, 10.552], [-2.397, 1.95, 10.662], [-8.072, 2.033, 10.729], [0.755, 2.114, 10.626], [-8.064, 5.708, 10.739], [-2.404, 5.835, 10.675], [0.707, 5.658, 10.658], [0.674, 7.812, 12.197], [-8.134, 7.812, 12.257], [-2.236, 7.813, 12.278], [-5.262, 3.884, 12.34], [-8.194, 3.878, 12.381], [-2.362, 3.885, 12.272], [-11.092, 3.879, 12.35], [-9.63, 5.805, 12.431], [-5.229, 7.814, 12.444], [-0.807, 1.866, 12.356], [-9.627, 1.964, 12.44], [-6.664, 1.882, 12.527], [-6.656, 5.884, 12.531], [-0.832, 5.897, 12.389], [-3.768, 1.919, 12.485], [-3.773, 5.847, 12.493], [-9.643, 7.813, 14.321], [-0.798, 3.879, 14.313], [-6.71, 3.882, 14.399], [-0.813, 7.819, 14.31], [-8.151, 1.903, 14.412], [-9.644, 3.882, 14.437], [-6.703, 7.813, 14.429], [-8.15, 5.858, 14.413], [-2.286, 1.928, 14.35], [0.677, 1.901, 14.378], [-5.218, 1.931, 14.417], [0.677, 5.862, 14.383], [-5.218, 5.834, 14.422], [-3.738, 7.813, 14.386], [-2.284, 5.836, 14.356], [-3.748, 3.882, 14.427], [-3.733, 5.859, 16.381], [-3.734, 1.905, 16.378], [-5.225, 7.816, 16.376], [-6.702, 5.841, 16.4], [-5.219, 3.877, 16.381], [-6.7, 1.922, 16.4], [-8.184, 7.812, 16.407], [-9.645, 5.868, 16.398], [-8.186, 3.879, 16.402], [-9.645, 1.896, 16.4], [-11.105, 7.814, 16.393], [-0.776, 5.847, 16.34], [-11.102, 3.878, 16.38], [-0.778, 1.916, 16.338], [-2.259, 7.813, 16.339], [-2.262, 3.879, 16.348], [-5.23, 5.845, 18.344], [-5.229, 1.915, 18.355], [-6.701, 7.811, 18.394], [-8.182, 5.845, 18.428], [-6.701, 3.88, 18.408], [-8.179, 1.913, 18.43], [-9.636, 7.809, 18.434], [-11.106, 5.842, 18.395], [-9.635, 3.882, 18.417], [-11.104, 1.918, 18.404], [-0.763, 7.817, 18.35], [-2.261, 5.848, 18.34], [-0.77, 3.874, 18.362], [-2.259, 1.912, 18.343], [-3.727, 7.813, 18.353], [-3.732, 3.881, 18.337], [-6.674, 5.848, 20.402], [-6.684, 1.912, 20.392], [-8.19, 7.811, 20.458], [-9.614, 5.844, 20.496], [-8.19, 3.879, 20.458], [-9.613, 1.916, 20.498], [-11.098, 7.8, 20.43], [-0.751, 5.849, 20.341], [-11.098, 3.89, 20.432], [-0.745, 1.911, 20.383], [-2.278, 7.814, 20.298], [-3.714, 5.841, 20.289], [-2.272, 3.876, 20.296], [-3.713, 1.919, 20.293], [-5.236, 7.801, 20.3], [-5.242, 3.888, 20.301]]}}, {"contact_face": "(110)", "contact_strains_percent": [4.2, -1.8], "area_angstrom2": 46.3, "formula": "As12Cr52Ga26P14", "electron_barrier_eV": 1.2, "hole_barrier_eV": 0.61, "interface_energy_J_per_m2": 1.45, "rough_electron_barriers_at_the_semiconductors_upper_and_lower_faces_from_the_field_in_its_middle_eV": [0.98, 1.43], "depth_of_the_deepest_atom_whose_bonding_differs_from_the_bulks_angstrom": 4.0, "k_mesh": [6, 4, 1], "largest_force_eV_per_angstrom": 0.103, "relaxation_settled": true, "thickest_mixed_layer_angstrom": 0.3, "contact_atoms": 52, "contact_atoms_over_3.6_angstrom_from_the_semiconductors": 25, "structure_from_the_learned_potential": {"lattice_angstrom": [[3.93, 3.931, 0.0], [-7.861, 3.931, 0.0], [1.861, 0.358, 36.467]], "species": ["Cr", "Cr", "Cr", "Cr", "Cr", "Cr", "Cr", "Cr", "Cr", "Cr", "P", "P", "Cr", "Cr", "Cr", "Cr", "P", "Ga", "Ga", "Ga", "As", "As", "As", "Ga", "Ga", "Ga", "P", "P", "P", "Ga", "Ga", "Ga", "As", "As", "As", "Ga", "Ga", "Ga", "P", "P", "P", "Ga", "Ga", "Ga", "As", "As", "As", "Ga", "Ga", "Ga", "P", "P", "P", "Ga", "Ga", "Ga", "As", "As", "As", "Ga", "Ga", "Ga", "Ga", "P", "Ga", "Cr", "Cr", "Cr", "Cr", "Cr", "P", "Cr", "Cr", "Cr", "Cr", "Cr", "Cr", "Cr", "Cr", "Cr", "Cr", "Cr", "Cr", "Cr", "Cr", "Cr", "Cr", "Cr", "Cr", "Cr", "Cr", "Cr", "Cr", "Cr", "Cr", "Cr", "Cr", "Cr", "Cr", "Cr", "Cr", "Cr", "Cr", "Cr"], "cartesian_positions_angstrom": [[-3.919, 7.813, -15.641], [-5.882, 5.847, -15.567], [-5.392, 3.403, -15.495], [1.48, 4.361, -15.486], [-3.436, 5.337, -15.482], [-0.474, 2.429, -15.472], [-2.925, 2.877, -15.434], [-0.98, 4.886, -15.429], [-6.989, 4.728, -13.647], [-4.803, 6.964, -13.63], [-2.378, 6.269, -13.584], [-1.541, 1.509, -13.569], [-4.456, 4.409, -13.553], [0.573, 3.347, -13.54], [0.008, 5.852, -13.485], [-1.966, 3.891, -13.388], [-5.854, 5.797, -12.033], [-0.58, 3.938, -11.238], [-3.356, 3.895, -11.234], [-7.842, 3.926, -11.223], [-0.003, 5.884, -9.819], [-0.106, 1.988, -9.748], [-3.82, 5.861, -9.746], [-5.895, 5.894, -8.379], [-2.008, 1.914, -8.274], [-1.922, 5.942, -8.27], [-5.887, 3.964, -6.951], [1.957, 3.891, -6.953], [-1.966, 3.929, -6.964], [-3.93, 3.931, -5.61], [0.0, 0.0, -5.61], [0.0, 3.931, -5.61], [-3.93, 5.896, -4.171], [0.0, 1.965, -4.171], [0.0, 5.896, -4.171], [-5.896, 5.896, -2.731], [-1.965, 1.965, -2.731], [-1.965, 5.896, -2.731], [-5.896, 3.931, -1.39], [1.965, 3.931, -1.39], [-1.965, 3.931, -1.39], [-3.93, 3.931, -0.048], [0.0, 0.0, -0.048], [0.0, 3.931, -0.048], [-3.93, 5.896, 1.39], [0.0, 1.965, 1.39], [0.0, 5.896, 1.39], [-5.896, 5.896, 2.83], [-1.965, 1.965, 2.83], [-1.965, 5.896, 2.83], [-5.896, 3.931, 4.172], [1.965, 3.931, 4.172], [-1.965, 3.931, 4.172], [-3.93, 3.931, 5.513], [0.0, 0.0, 5.513], [0.0, 3.931, 5.513], [-3.862, 5.9, 6.87], [-0.035, 1.952, 6.978], [0.026, 5.922, 7.002], [-1.985, 1.583, 8.472], [-1.91, 6.042, 8.502], [1.022, 3.074, 8.853], [-4.346, 6.335, 9.153], [-1.524, 3.778, 9.316], [0.376, 1.677, 10.933], [2.3, 3.809, 10.938], [-2.864, 7.091, 10.996], [-2.105, 2.283, 11.053], [-2.63, 4.835, 11.038], [-0.061, 4.232, 11.064], [-4.428, 2.723, 11.132], [-5.011, 5.111, 11.198], [-1.043, 3.253, 12.935], [-4.049, 6.244, 12.965], [0.894, 5.248, 13.006], [-0.609, 0.77, 13.024], [1.385, 2.782, 13.031], [-1.563, 5.711, 13.031], [-5.996, 4.259, 13.047], [-3.505, 3.761, 13.054], [2.358, 3.761, 14.962], [-3.038, 7.19, 15.01], [0.39, 1.797, 14.981], [-0.093, 4.247, 15.007], [-4.514, 2.773, 15.004], [-5.003, 5.229, 15.013], [-2.057, 2.279, 15.008], [-2.543, 4.735, 14.973], [-0.587, 0.811, 16.994], [-5.991, 4.248, 16.98], [1.376, 2.773, 16.994], [0.897, 5.221, 16.984], [-3.528, 3.748, 16.998], [-4.024, 6.212, 16.984], [-1.08, 3.268, 16.985], [-1.561, 5.715, 16.998], [0.385, 1.801, 18.97], [-5.006, 5.232, 18.967], [2.341, 3.775, 19.0], [-2.056, 2.276, 19.005], [-2.527, 4.71, 18.998], [-3.043, 7.188, 18.967], [-0.091, 4.242, 18.999], [-4.501, 2.753, 18.967]]}, "structure_relaxed_in_r2scan": {"lattice_angstrom": [[3.93, 3.931, 0.0], [-7.861, 3.931, 0.0], [1.866, 0.411, 36.375]], "species": ["Cr", "Cr", "Cr", "Cr", "Cr", "Cr", "Cr", "Cr", "Cr", "Cr", "P", "P", "Cr", "Cr", "Cr", "Cr", "P", "Ga", "Ga", "Ga", "As", "As", "As", "Ga", "Ga", "Ga", "P", "P", "P", "Ga", "Ga", "Ga", "As", "As", "As", "Ga", "Ga", "Ga", "P", "P", "P", "Ga", "Ga", "Ga", "As", "As", "As", "Ga", "Ga", "Ga", "P", "P", "P", "Ga", "Ga", "Ga", "As", "As", "As", "Ga", "Ga", "Ga", "Ga", "P", "Ga", "Cr", "Cr", "Cr", "Cr", "Cr", "P", "Cr", "Cr", "Cr", "Cr", "Cr", "Cr", "Cr", "Cr", "Cr", "Cr", "Cr", "Cr", "Cr", "Cr", "Cr", "Cr", "Cr", "Cr", "Cr", "Cr", "Cr", "Cr", "Cr", "Cr", "Cr", "Cr", "Cr", "Cr", "Cr", "Cr", "Cr", "Cr", "Cr"], "cartesian_positions_angstrom": [[-3.932, 7.761, -15.607], [-5.892, 5.796, -15.556], [-5.401, 3.368, -15.51], [1.472, 4.305, -15.491], [-3.453, 5.294, -15.492], [-0.472, 2.38, -15.477], [-2.922, 2.82, -15.41], [-0.996, 4.851, -15.404], [-7.002, 4.689, -13.637], [-4.813, 6.909, -13.611], [-2.383, 6.236, -13.619], [-1.544, 1.455, -13.593], [-4.455, 4.371, -13.562], [0.567, 3.293, -13.538], [0.003, 5.8, -13.51], [-1.974, 3.845, -13.387], [-5.814, 5.673, -12.016], [-0.564, 3.952, -11.246], [-3.41, 3.895, -11.233], [-7.828, 3.933, -11.204], [-0.014, 5.885, -9.789], [-0.097, 1.997, -9.744], [-3.819, 5.874, -9.726], [-5.894, 5.908, -8.36], [-2.009, 1.928, -8.27], [-1.92, 5.944, -8.246], [-5.888, 3.974, -6.943], [1.959, 3.906, -6.945], [-1.967, 3.93, -6.953], [-3.93, 3.931, -5.61], [0.0, 0.0, -5.61], [0.0, 3.931, -5.61], [-3.93, 5.896, -4.171], [0.0, 1.965, -4.171], [0.0, 5.896, -4.171], [-5.896, 5.896, -2.731], [-1.965, 1.965, -2.731], [-1.965, 5.896, -2.731], [-5.896, 3.931, -1.39], [1.965, 3.931, -1.39], [-1.965, 3.931, -1.39], [-3.93, 3.931, -0.048], [0.0, 0.0, -0.048], [0.0, 3.931, -0.048], [-3.93, 5.896, 1.39], [0.0, 1.965, 1.39], [0.0, 5.896, 1.39], [-5.896, 5.896, 2.83], [-1.965, 1.965, 2.83], [-1.965, 5.896, 2.83], [-5.896, 3.931, 4.172], [1.965, 3.931, 4.172], [-1.965, 3.931, 4.172], [-3.93, 3.931, 5.513], [0.0, 0.0, 5.513], [0.0, 3.931, 5.513], [-3.845, 5.903, 6.864], [-0.045, 1.954, 6.976], [0.037, 5.92, 7.001], [-1.979, 1.567, 8.499], [-1.904, 6.066, 8.474], [1.006, 3.05, 8.857], [-4.347, 6.395, 9.126], [-1.535, 3.805, 9.279], [0.354, 1.675, 10.93], [2.287, 3.8, 10.871], [-2.857, 7.117, 10.953], [-2.11, 2.296, 11.032], [-2.649, 4.794, 11.018], [-0.088, 4.237, 11.038], [-4.439, 2.712, 11.122], [-5.031, 5.093, 11.142], [-1.047, 3.238, 12.924], [-4.052, 6.228, 12.936], [0.872, 5.251, 12.975], [-0.613, 0.771, 13.008], [1.387, 2.79, 12.995], [-1.572, 5.695, 13.004], [-5.999, 4.241, 13.003], [-3.523, 3.769, 13.021], [2.353, 3.759, 14.934], [-3.048, 7.188, 14.962], [0.387, 1.793, 14.95], [-0.099, 4.242, 14.963], [-4.52, 2.77, 14.981], [-5.009, 5.227, 14.963], [-2.067, 2.282, 14.962], [-2.547, 4.733, 14.949], [-0.589, 0.809, 16.939], [-5.997, 4.253, 16.92], [1.375, 2.77, 16.931], [0.902, 5.214, 16.933], [-3.536, 3.753, 16.939], [-4.027, 6.217, 16.926], [-1.086, 3.275, 16.939], [-1.566, 5.718, 16.942], [0.384, 1.802, 18.894], [-5.008, 5.236, 18.885], [2.344, 3.772, 18.918], [-2.06, 2.28, 18.933], [-2.536, 4.722, 18.917], [-3.05, 7.188, 18.887], [-0.094, 4.244, 18.929], [-4.504, 2.759, 18.884]]}}, {"contact_face": "(100)", "contact_strains_percent": [3.5, 3.5], "area_angstrom2": 77.2, "formula": "As25Cr76Ga45P27", "electron_barrier_eV": 1.06, "hole_barrier_eV": 0.75, "interface_energy_J_per_m2": 1.47, "k_mesh": [4, 4, 1], "largest_force_eV_per_angstrom": 0.089, "relaxation_settled": true, "thickest_mixed_layer_angstrom": 0.1, "contact_atoms": 76, "contact_atoms_over_3.6_angstrom_from_the_semiconductors": 42, "structure_from_the_learned_potential": {"lattice_angstrom": [[-7.861, 3.931, 0.0], [-3.93, -7.861, 0.0], [1.694, -3.271, 38.508]], "species": ["Cr", "Cr", "Cr", "Cr", "Cr", "Cr", "Cr", "Cr", "Cr", "Cr", "Cr", "Cr", "Cr", "Cr", "Cr", "Cr", "Cr", "Cr", "Cr", "Cr", "Cr", "Cr", "Cr", "Cr", "Cr", "Cr", "Cr", "P", "P", "P", "P", "P", "P", "P", "Ga", "Ga", "Ga", "Ga", "Ga", "As", "As", "As", "As", "As", "Ga", "Ga", "Ga", "Ga", "Ga", "P", "P", "P", "P", "P", "Ga", "Ga", "Ga", "Ga", "Ga", "As", "As", "As", "As", "As", "Ga", "Ga", "Ga", "Ga", "Ga", "P", "P", "P", "P", "P", "Ga", "Ga", "Ga", "Ga", "Ga", "As", "As", "As", "As", "As", "Ga", "Ga", "Ga", "Ga", "Ga", "P", "P", "P", "P", "P", "Ga", "Ga", "Ga", "Ga", "Ga", "As", "As", "As", "As", "As", "Ga", "Ga", "Ga", "Ga", "Ga", "P", "P", "P", "P", "P", "Ga", "Ga", "Ga", "Ga", "Ga", "As", "As", "As", "As", "Cr", "As", "Cr", "Cr", "Cr", "Cr", "Cr", "Cr", "Cr", "Cr", "Cr", "Cr", "Cr", "Cr", "Cr", "Cr", "Cr", "Cr", "Cr", "Cr", "Cr", "Cr", "Cr", "Cr", "Cr", "Cr", "Cr", "Cr", "Cr", "Cr", "Cr", "Cr", "Cr", "Cr", "Cr", "Cr", "Cr", "Cr", "Cr", "Cr", "Cr", "Cr", "Cr", "Cr", "Cr", "Cr", "Cr", "Cr", "Cr", "Cr"], "cartesian_positions_angstrom": [[-6.06, 1.971, -16.986], [-6.06, -4.577, -16.959], [-3.438, 0.658, -16.954], [-2.126, -3.269, -16.955], [-8.68, -3.268, -16.942], [-0.816, -0.65, -16.954], [-3.435, -5.893, -16.928], [-4.754, -1.954, -16.912], [-7.373, -0.648, -16.906], [-4.1, -3.93, -15.578], [-6.728, -2.612, -15.563], [-10.638, -3.928, -15.572], [-5.409, -6.562, -15.551], [-9.322, -1.291, -15.548], [-2.776, -1.296, -15.554], [-5.415, 0.005, -15.55], [-8.023, -5.254, -15.517], [-8.017, 1.321, -15.516], [-6.024, 1.946, -14.298], [-6.034, -4.615, -14.205], [-2.166, -3.251, -14.182], [-3.427, 0.625, -14.163], [-8.704, -3.234, -14.162], [-0.799, -0.628, -14.161], [-3.439, -5.915, -14.096], [-4.787, -1.924, -14.064], [-7.348, -0.633, -14.029], [-6.75, -2.715, -13.106], [-9.351, -1.228, -13.095], [-5.48, -6.55, -13.055], [-4.091, -3.912, -13.077], [-10.544, -4.096, -13.081], [-2.685, -1.314, -13.061], [-5.457, 0.152, -13.003], [-7.772, -0.112, -11.457], [-0.225, 0.07, -11.252], [-3.877, -0.081, -11.22], [-6.996, -3.827, -10.924], [-4.53, -3.945, -10.781], [-7.929, 1.906, -9.948], [-7.826, -5.885, -9.86], [-7.832, -1.894, -9.725], [-3.916, -5.964, -9.655], [-3.951, -1.924, -9.625], [-5.927, 1.979, -8.442], [-1.916, -2.002, -8.318], [-5.933, -5.95, -8.281], [-9.787, -1.988, -8.279], [-5.923, -1.884, -8.215], [-9.823, -3.968, -6.987], [-1.959, -3.948, -6.956], [-5.904, -3.933, -6.966], [-5.902, 0.086, -6.948], [-1.961, -0.044, -6.946], [-7.861, -3.931, -5.61], [-7.861, 0.0, -5.61], [-3.93, -3.931, -5.61], [-3.93, 0.0, -5.61], [0.0, 0.0, -5.61], [-7.861, -1.965, -4.171], [-7.861, 1.965, -4.171], [-3.93, -1.965, -4.171], [-3.93, 1.965, -4.171], [-3.93, -5.896, -4.171], [-9.826, -1.965, -2.731], [-1.965, -1.965, -2.731], [-5.896, -1.965, -2.731], [-5.896, 1.965, -2.731], [-5.896, -5.896, -2.731], [-9.826, -3.931, -1.39], [-1.965, -3.931, -1.39], [-5.896, -3.931, -1.39], [-5.896, 0.0, -1.39], [-1.965, 0.0, -1.39], [-7.861, -3.931, -0.048], [-7.861, 0.0, -0.048], [-3.93, -3.931, -0.048], [-3.93, 0.0, -0.048], [0.0, 0.0, -0.048], [-7.861, -1.965, 1.39], [-7.861, 1.965, 1.39], [-3.93, -1.965, 1.39], [-3.93, 1.965, 1.39], [-3.93, -5.896, 1.39], [-9.826, -1.965, 2.83], [-1.965, -1.965, 2.83], [-5.896, -1.965, 2.83], [-5.896, 1.965, 2.83], [-5.896, -5.896, 2.83], [-9.826, -3.931, 4.172], [-1.965, -3.931, 4.172], [-5.896, -3.931, 4.172], [-5.896, 0.0, 4.172], [-1.965, 0.0, 4.172], [-7.861, -3.931, 5.513], [-7.861, 0.0, 5.513], [-3.93, -3.931, 5.513], [-3.93, 0.0, 5.513], [0.0, 0.0, 5.513], [-7.868, -1.962, 6.989], [-7.848, 1.956, 6.92], [-3.922, -1.991, 6.951], [-3.922, 1.977, 6.96], [-3.956, -5.876, 6.951], [-5.904, 1.96, 8.36], [-1.923, -2.014, 8.351], [-9.885, -1.9, 8.404], [-5.901, -5.846, 8.417], [-5.869, -1.997, 8.416], [-1.959, -0.021, 9.607], [-9.829, -3.915, 9.672], [-5.896, -0.008, 9.713], [-1.995, -3.875, 9.849], [-5.852, -3.944, 9.924], [-7.86, -0.708, 10.936], [-3.879, -0.363, 10.947], [-3.947, -7.833, 10.981], [-7.898, -3.41, 10.988], [-3.872, -3.22, 11.298], [-3.15, -5.455, 12.976], [-2.904, 1.21, 12.992], [-5.784, 2.876, 13.095], [-1.729, -2.316, 13.1], [-5.794, -3.994, 13.137], [-6.9, -0.157, 13.177], [-4.239, -1.429, 13.216], [-8.317, -2.497, 13.263], [-0.369, 0.01, 13.382], [-3.75, -3.255, 14.437], [-7.593, -4.54, 14.44], [-6.291, -2.119, 14.441], [-4.975, 0.697, 14.508], [-9.024, -0.603, 14.517], [-7.624, 1.985, 14.599], [-5.017, -5.872, 14.616], [-2.403, -0.593, 14.663], [-10.258, -3.216, 14.671], [-5.671, 2.613, 15.89], [-3.075, 1.341, 15.899], [-3.051, -5.207, 15.91], [-1.742, -2.613, 15.898], [-6.988, 0.01, 15.886], [-5.663, -3.936, 15.941], [-4.366, -1.295, 15.948], [-8.293, -2.615, 15.969], [-0.436, 0.014, 16.046], [-2.399, -0.65, 17.372], [-5.024, -5.876, 17.367], [-3.711, -3.266, 17.304], [-7.63, 1.974, 17.346], [-10.255, -3.259, 17.375], [-8.937, -0.64, 17.318], [-5.021, 0.657, 17.316], [-7.644, -4.573, 17.308], [-6.328, -1.95, 17.284], [-1.741, -2.615, 18.728], [-0.433, 0.012, 18.771], [-3.053, -5.225, 18.746], [-6.983, 0.012, 18.72], [-5.673, 2.627, 18.733], [-8.298, -2.606, 18.746], [-4.366, -1.297, 18.731], [-3.059, 1.324, 18.733], [-5.674, -3.922, 18.754], [-8.949, -0.647, 20.158], [-7.64, 1.976, 20.165], [-10.26, -3.263, 20.167], [-6.332, -1.955, 20.147], [-5.018, 0.664, 20.147], [-7.641, -4.569, 20.157], [-3.711, -3.262, 20.151], [-2.397, -0.644, 20.173], [-5.023, -5.884, 20.168]]}, "structure_relaxed_in_r2scan": {"lattice_angstrom": [[-7.861, 3.931, 0.0], [-3.93, -7.861, 0.0], [1.704, -3.269, 38.4]], "species": ["Cr", "Cr", "Cr", "Cr", "Cr", "Cr", "Cr", "Cr", "Cr", "Cr", "Cr", "Cr", "Cr", "Cr", "Cr", "Cr", "Cr", "Cr", "Cr", "Cr", "Cr", "Cr", "Cr", "Cr", "Cr", "Cr", "Cr", "P", "P", "P", "P", "P", "P", "P", "Ga", "Ga", "Ga", "Ga", "Ga", "As", "As", "As", "As", "As", "Ga", "Ga", "Ga", "Ga", "Ga", "P", "P", "P", "P", "P", "Ga", "Ga", "Ga", "Ga", "Ga", "As", "As", "As", "As", "As", "Ga", "Ga", "Ga", "Ga", "Ga", "P", "P", "P", "P", "P", "Ga", "Ga", "Ga", "Ga", "Ga", "As", "As", "As", "As", "As", "Ga", "Ga", "Ga", "Ga", "Ga", "P", "P", "P", "P", "P", "Ga", "Ga", "Ga", "Ga", "Ga", "As", "As", "As", "As", "As", "Ga", "Ga", "Ga", "Ga", "Ga", "P", "P", "P", "P", "P", "Ga", "Ga", "Ga", "Ga", "Ga", "As", "As", "As", "As", "Cr", "As", "Cr", "Cr", "Cr", "Cr", "Cr", "Cr", "Cr", "Cr", "Cr", "Cr", "Cr", "Cr", "Cr", "Cr", "Cr", "Cr", "Cr", "Cr", "Cr", "Cr", "Cr", "Cr", "Cr", "Cr", "Cr", "Cr", "Cr", "Cr", "Cr", "Cr", "Cr", "Cr", "Cr", "Cr", "Cr", "Cr", "Cr", "Cr", "Cr", "Cr", "Cr", "Cr", "Cr", "Cr", "Cr", "Cr", "Cr", "Cr"], "cartesian_positions_angstrom": [[-6.062, 1.971, -16.934], [-6.068, -4.58, -16.901], [-3.436, 0.655, -16.891], [-2.126, -3.268, -16.897], [-8.686, -3.264, -16.899], [-0.818, -0.652, -16.897], [-3.444, -5.894, -16.892], [-4.755, -1.956, -16.874], [-7.371, -0.652, -16.857], [-4.108, -3.941, -15.511], [-6.73, -2.603, -15.501], [-10.644, -3.903, -15.517], [-5.393, -6.562, -15.507], [-9.331, -1.309, -15.483], [-2.793, -1.288, -15.499], [-5.405, -0.007, -15.5], [-8.015, -5.24, -15.509], [-8.018, 1.32, -15.511], [-6.038, 1.964, -14.316], [-6.043, -4.608, -14.178], [-2.165, -3.27, -14.163], [-3.44, 0.619, -14.098], [-8.712, -3.209, -14.124], [-0.804, -0.604, -14.113], [-3.453, -5.912, -14.071], [-4.778, -1.935, -14.064], [-7.359, -0.649, -14.016], [-6.738, -2.695, -13.06], [-9.36, -1.222, -12.992], [-5.505, -6.524, -12.999], [-4.079, -3.899, -13.028], [-10.514, -4.137, -13.032], [-2.67, -1.356, -13.012], [-5.498, 0.219, -12.973], [-7.717, -0.109, -11.438], [-0.226, 0.056, -11.258], [-3.881, -0.041, -11.259], [-7.002, -3.844, -10.878], [-4.555, -3.935, -10.754], [-7.915, 1.902, -9.94], [-7.841, -5.896, -9.836], [-7.836, -1.892, -9.717], [-3.898, -5.966, -9.672], [-3.943, -1.893, -9.652], [-5.927, 1.98, -8.421], [-1.92, -2.002, -8.323], [-5.918, -5.956, -8.282], [-9.786, -1.987, -8.268], [-5.913, -1.884, -8.22], [-9.823, -3.964, -6.975], [-1.962, -3.941, -6.954], [-5.898, -3.935, -6.965], [-5.903, 0.078, -6.942], [-1.957, -0.044, -6.946], [-7.861, -3.931, -5.61], [-7.861, 0.0, -5.61], [-3.93, -3.931, -5.61], [-3.93, 0.0, -5.61], [0.0, 0.0, -5.61], [-7.861, -1.965, -4.171], [-7.861, 1.965, -4.171], [-3.93, -1.965, -4.171], [-3.93, 1.965, -4.171], [-3.93, -5.896, -4.171], [-9.826, -1.965, -2.731], [-1.965, -1.965, -2.731], [-5.896, -1.965, -2.731], [-5.896, 1.965, -2.731], [-5.896, -5.896, -2.731], [-9.826, -3.931, -1.39], [-1.965, -3.931, -1.39], [-5.896, -3.931, -1.39], [-5.896, 0.0, -1.39], [-1.965, 0.0, -1.39], [-7.861, -3.931, -0.048], [-7.861, 0.0, -0.048], [-3.93, -3.931, -0.048], [-3.93, 0.0, -0.048], [0.0, 0.0, -0.048], [-7.861, -1.965, 1.39], [-7.861, 1.965, 1.39], [-3.93, -1.965, 1.39], [-3.93, 1.965, 1.39], [-3.93, -5.896, 1.39], [-9.826, -1.965, 2.83], [-1.965, -1.965, 2.83], [-5.896, -1.965, 2.83], [-5.896, 1.965, 2.83], [-5.896, -5.896, 2.83], [-9.826, -3.931, 4.172], [-1.965, -3.931, 4.172], [-5.896, -3.931, 4.172], [-5.896, 0.0, 4.172], [-1.965, 0.0, 4.172], [-7.861, -3.931, 5.513], [-7.861, 0.0, 5.513], [-3.93, -3.931, 5.513], [-3.93, 0.0, 5.513], [0.0, 0.0, 5.513], [-7.893, -1.954, 6.975], [-7.856, 1.959, 6.928], [-3.915, -1.984, 6.941], [-3.947, 1.97, 6.952], [-3.962, -5.884, 6.94], [-5.918, 1.954, 8.382], [-1.932, -2.01, 8.374], [-9.901, -1.903, 8.413], [-5.918, -5.857, 8.39], [-5.884, -1.985, 8.368], [-1.984, -0.006, 9.62], [-9.827, -3.918, 9.673], [-5.926, -0.024, 9.72], [-2.022, -3.883, 9.866], [-5.867, -3.929, 9.804], [-7.877, -0.737, 10.975], [-3.912, -0.391, 10.953], [-3.953, -7.839, 10.972], [-7.866, -3.459, 10.994], [-3.967, -3.232, 11.24], [-3.152, -5.443, 13.063], [-2.844, 1.265, 13.076], [-5.742, 2.864, 13.144], [-1.774, -2.331, 13.176], [-5.633, -3.967, 13.254], [-6.898, -0.189, 13.228], [-4.214, -1.484, 13.174], [-8.229, -2.53, 13.239], [-0.325, -0.014, 13.374], [-3.729, -3.302, 14.549], [-7.582, -4.543, 14.499], [-6.252, -2.136, 14.472], [-4.972, 0.712, 14.514], [-9.052, -0.569, 14.556], [-7.62, 1.968, 14.608], [-4.997, -5.879, 14.685], [-2.4, -0.581, 14.671], [-10.222, -3.222, 14.671], [-5.66, 2.617, 15.888], [-3.062, 1.341, 15.909], [-3.022, -5.22, 15.944], [-1.717, -2.608, 15.918], [-6.96, -0.017, 15.908], [-5.643, -3.936, 15.997], [-4.337, -1.292, 15.956], [-8.262, -2.631, 15.986], [-0.417, 0.015, 16.055], [-2.391, -0.642, 17.366], [-5.012, -5.884, 17.387], [-3.704, -3.25, 17.346], [-7.628, 1.981, 17.335], [-10.243, -3.263, 17.366], [-8.92, -0.647, 17.342], [-5.014, 0.659, 17.329], [-7.628, -4.559, 17.329], [-6.319, -1.941, 17.294], [-1.73, -2.605, 18.715], [-0.42, 0.009, 18.754], [-3.037, -5.229, 18.73], [-6.976, 0.011, 18.708], [-5.666, 2.628, 18.704], [-8.279, -2.605, 18.732], [-4.361, -1.296, 18.715], [-3.045, 1.316, 18.707], [-5.668, -3.913, 18.749], [-8.94, -0.647, 20.129], [-7.632, 1.979, 20.119], [-10.25, -3.263, 20.138], [-6.327, -1.952, 20.1], [-5.016, 0.672, 20.122], [-7.635, -4.565, 20.128], [-3.7, -3.264, 20.132], [-2.389, -0.64, 20.126], [-5.007, -5.882, 20.145]]}}], "notes_on_the_results": {"notes": ["in cell 4 the two interfaces together are rich in the semiconductor's anions, as the search could choose among a face's endings and add atoms; a real contact with fewer to draw on could have another barrier", "the search could add or remove atoms at the chemical potentials given, as if from a reservoir, and the interface energy includes what that gained; had the two crystals been their only source, with pure elements left over or the alloy's proportions shifted, the same cells would give 1.58 J/m², or less if those elements reacted in turn", "along (001) this ordered alloy is a stack of pure planes, and the search tried only three of each face's four endings, so which parent compound's layer meets the contact, and a surplus of up to a plane, may come from that limit or from only a slight preference"]}, "run_times": ["structure search with the learned potential PET-MAD, 8 runs (104 to 225 atoms): 434 to 1,218 s each on 16 vCPUs (AMD EPYC, Intel Xeon).", "r²SCAN relaxation in our DFT code, 3 runs (104 to 173 atoms): 288 to 448 s each on 16 vCPUs (AMD EPYC).", "r²SCAN single point in our DFT code (144 atoms): 1,439 s on 16 vCPUs (Intel Xeon).", "r²SCAN relaxation in our DFT code (216 atoms): 235 s on 60 vCPUs (AMD EPYC).", "r²SCAN single point in our DFT code, 2 runs (173 to 216 atoms): 272 to 300 s each on 60 vCPUs (AMD EPYC, Intel Xeon).", "r²SCAN single point in our DFT code (104 atoms): 174 s on 16 vCPUs (AMD EPYC)."]}